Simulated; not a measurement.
{"formula": "Zr2BiTe", "space_group": "P2_1/c", "property": "electric field gradients and quadrupole couplings", "method": {"name": "r²SCAN+rVV10", "program": "dft", "known_error": "In our tests on 74 crystals, 83 quadrupole couplings of various elements lay typically 10% from the measured ones, and within 25% four times in five, though small ones can be far off."}, "notes": ["The gradients are for atoms at rest. Vzz is the tensor's principal value of largest size. A coupling is the size of eQVzz/h, for the isotope's tabulated quadrupole moment Q (Stone, IAEA, INDC(NDS)-0833, 2021, and for Bi arXiv:2503.19488). A site's number counts its element's sites in the structure's order. The gradients are calculated with harder PAW data than usual, which can change the gradients at elements other than Bi by about a tenth.", "Spin–orbit coupling is left out, which can move the gradients at and beside Bi and Te. In our tests it moved some heavy elements' by next to nothing, and Bi's in Bi₂Se₃ by over half."], "caution": "Some of these results are doubtful; see the notes after them.", "structure": {"cell": {"a": 7.816, "b": 7.223, "c": 7.186, "beta": 90.06}, "sites": [["Zr", "4e", 0.1181, 0.1884, 0.4949], ["Zr", "4e", 0.3642, 0.6917, 0.0044], ["Bi", "4e", 0.3776, 0.08, 0.2048], ["Te", "4e", 0.1237, 0.5755, 0.2939]], "relaxed_in": "r²SCAN+rVV10", "starting_structure": "a calculated one from the Alexandria database"}, "values": {"sites": {"Zr1": {"Vzz_1e21_V_per_m2": -2.8, "asymmetry": 0.36, "isotope": "91Zr", "quadrupole_coupling_size_MHz": 11.9, "highest_NQR_line_MHz": 3.49}, "Zr2": {"Vzz_1e21_V_per_m2": 2.98, "asymmetry": 0.55, "isotope": "91Zr", "quadrupole_coupling_size_MHz": 12.7, "highest_NQR_line_MHz": 3.62}, "Bi": {"Vzz_1e21_V_per_m2": 22.3, "asymmetry": 0.86, "Vzz_axis": "at 73° to its shortest bond (to Zr)", "isotope": "209Bi", "quadrupole_coupling_size_MHz": 228, "highest_NQR_line_MHz": 35.6}, "Te": {"Vzz_1e21_V_per_m2": 5.05, "asymmetry": 0.47}}}, "ground_state": {"method": "r²SCAN+rVV10", "program": "dft", "energy_above_hull_meV_per_atom": 60, "magnetic_order": "none"}, "notes_on_the_results": {"notes": ["By Löwdin's projections, Bi's p orbital along the axis of Vzz holds 1.20 electrons, and the two across it 1.26 each on average. These counts move charge from anions to cations, so they compare only between sites with like neighbours, and to about 0.03 electron. In our tests an imbalance of under 0.2 electron followed the gradient poorly.", "At Zr1, Zr2 and Te, a coarser mesh of k-points may change the gradient by up to a quarter, or by 0.04 × 10²¹ V/m² where it is small.", "Where the asymmetry is near 1, Vzz's sign and axis say little."]}, "run_times": {"this_property": ["r²SCAN+rVV10 single point with electric field gradients, 2 runs (16 atoms, 800 eV cutoff): 65 s (240 k-points) and 2.6 min (490 k-points) on 16 vCPUs (Intel Xeon).", "r²SCAN+rVV10 single point (16 atoms, 240 k-points): 48 s on 16 vCPUs (Intel Xeon).", "Together these used 72 vCPU-minutes."]}}